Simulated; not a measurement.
{"formula": "Rb2PbCdF6", "space_group": "Fm-3m", "property": "electric field gradients and quadrupole couplings", "method": {"name": "r²SCAN", "program": "dft", "known_error": "In our tests on 74 crystals, 83 quadrupole couplings of various elements lay typically 10% from the measured ones, and within 25% four times in five, though small ones can be far off."}, "notes": ["The gradients are for atoms at rest. Vzz is the tensor's principal value of largest size.", "Spin–orbit coupling is left out, which can move the gradients at and beside Pb. In our tests it moved some heavy elements' by next to nothing, and Bi's in Bi₂Se₃ by over half.", "The remaining notes are on the crystal's structure and ground state.", "Without spin–orbit coupling, the gap in r²SCAN of a halide of Tl or Pb is typically about 10% too narrow.", "With spin–orbit coupling a gap in r²SCAN is usually too narrow, so it needn't be nearer the real one than the gap without."], "structure": {"cell": {"a": 9.205}, "sites": [["Rb", "8c", 0.25, 0.25, 0.25], ["Pb", "4a", 0, 0, 0], ["Cd", "4b", 0.5, 0.5, 0.5], ["F", "24e", 0.26, 0, 0]], "relaxed_in": "r²SCAN", "starting_structure": "a calculated one from the Alexandria database"}, "values": {"sites": {"Rb": {"Vzz_1e21_V_per_m2": 0.0}, "Pb": {"Vzz_1e21_V_per_m2": 0.0}, "Cd": {"Vzz_1e21_V_per_m2": 0.0}, "F": {"Vzz_1e21_V_per_m2": 5.52, "asymmetry": 0.0, "Vzz_axis": "along ⟨100⟩ (along its bonds to Cd and Pb)"}}}, "ground_state": {"method": "r²SCAN", "program": "dft", "energy_above_hull_meV_per_atom": 33, "magnetic_order": "none"}, "notes_on_the_results": {"notes": ["Among the atoms of F, Vzz lies along 3 different directions.", "By Löwdin's projections, F's p orbital along the axis of Vzz holds 1.85 electrons, and the two across it 1.95 each on average. These counts move charge from anions to cations, so they compare only between sites with like neighbours, and to about 0.03 electron. In our tests an imbalance of under 0.2 electron followed the gradient poorly."]}, "run_times": {"this_property": ["r²SCAN single point with electric field gradients (10 atoms, 6×6×6 k-mesh): 11 s on 4 vCPUs (Intel Xeon).", "r²SCAN single point (10 atoms, 6×6×6 k-mesh): 6 s on 4 vCPUs (Intel Xeon).", "Together these used 68 vCPU-seconds."]}}